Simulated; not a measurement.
{"step": "SiH2Br2* → SiHBr2* + H*", "face": "Mo(321)", "about": "Part of a network of reactions for the thermal atomic layer deposition of Mo on itself. The slab was cut from the crystal at rev-vdW-DF2's lattice (a = 3.149 Å), and is 8.2 Å thick, with its lowest 45% of atoms held. It has narrow (110) terraces, between close-packed steps. In rev-vdW-DF2's tests of this slab with Cl, CO and an adatom, a finer k-mesh than the energies' moved an energy of adsorption by up to 0.02 eV (0.9%), a wider cell (where the site was the same) by 0.010 eV (0.5%), and more held layers by 0.007 eV (0.4%), where the percentages are of those energies' mean size.", "method": "Plane-wave PAW DFT in our DFT code. rev-vdW-DF2 made the structures and vibrations, from starts that learned potentials proposed, and r²SCAN+rVV10, optB88-vdW and RPBE are single points on those structures. optB88-vdW is close kin to rev-vdW-DF2, so their agreement shows little, and RPBE has no dispersion, so it binds large fragments too weakly. A star marks what is adsorbed. Each fragment is alone in its cell on a clean face, where a film that grows is crowded and rough. Energies are electronic, with no zero-point energy unless they say so. The slab is Mo66, with its lowest 30 atoms held, in a cell of 1.11 nm² by 27.5 Å, with a dipole correction. Its k-mesh is 2×2 shifted for structures and 3×3 for energies, which are extrapolated from a Gaussian smearing of 0.2 eV. Each energy had a search for lower electronic states. rev-vdW-DF2's also tested for a magnet, and the other methods have spin only where it found one. Wavenumbers are with the slab held still, so by the reduced mass the stretch of a bond to one of its atoms is too low, by up to about half where that atom is much the lighter. Reactants and products are each at their lowest found, and apart, from runs that aren't among those timed here. For a metal complex that any cycle doses, a whole silane, H2, O2, O3 and N2O, that is only among the forms in which it lands from the gas. Free molecules and solids were relaxed in rev-vdW-DF2 too, in cells and meshes of their own, and each method has one cutoff for them and the slab. Atoms count as bonded within 1.22 times the sum of their covalent radii plus 0.1 Å, and hollows of different stacking aren't told apart.", "search": "The learned potential PET-MAD began 18 scans and 40 guesses with the bonds half made, and refined the lowest, which it also tried at 24 other places. Another learned potential climbed from 32 copies of the lowest tops. DFT tried 3 of the lowest paths, and a lower one may exist. Moves between sites and conformers are taken to be faster than the step. One calculator jumped between all these structures, which is the likely cause of any warning on its trajectory's energy.", "known_errors": ["Against 15 barriers of small molecules on Ru, Rh, Ir and NiAl, derived from measurements (three are those of functionals that match molecular beams, one of them RPBE), the mean absolute error was 0.41 eV (46% of the mean size) in rev-vdW-DF2, 0.50 (55%) in r²SCAN+rVV10, 0.35 (39%) in optB88-vdW and 0.16 (18%) in RPBE. On average rev-vdW-DF2 put the 7 from the gas 0.56 eV (77%) too low, the 5 splittings on the surface 0.29 eV (31%) too low and the 3 recombinations 0.28 eV (22%) too high. In rev-vdW-DF2, 29 differences between them of over 0.2 eV (0.87 on average) were 58% off, and 86% had the right sign. So rev-vdW-DF2 missed our pass mark (0.2 eV and 25%, with differences under 50% off and 85% right in sign). RPBE met it. Trends between faces are barely tested. No measured case had a halogen, a precursor or a large ligand, or was on Mo or a silicide.", "A random 162 steps were searched again on PET-MAD alone, about three times as hard and from another seed. In rev-vdW-DF2 its top was over 0.1 eV lower (about 14% of a typical barrier) in 24, and that much higher in 11. Only 10 of the lower ones were converged saddles that lead to the products, and those were at most 0.5 eV lower.", "As a test of the program alone, VASP made r²SCAN+rVV10 single points on the same structures for 1099 steps of smaller fragments without spin. Its barriers differed from our DFT code's by a mean 0.004 eV (0.6% of their mean size), and by at most 0.03."], "outcome": "On the lowest proposed path DFT couldn't converge this step's saddle, so the barrier is only an estimate, which may be too high or too low. The top is no stationary point: DFT relaxed it with its reacting coordinates held where PET-MAD's path was highest, and with springs on any other bond within the adsorbate that was about to part. Its distances from the slab were held too, as a first relaxation slid away from that point or was otherwise unsound. ", "in_rev-vdW-DF2": {"apart": {"SiH2Br2*": "Br to 1 Mo (×2)", "H*": "H to 2 Mo"}, "at_the_top": {"bonds_to_the_slab_Å": {"Br1–Mo(s)": [2.83, 2.9]}, "own_bonds_Å": {"Br1–Si2": 2.34, "Si2–H3": 1.49, "Si2–H4": 1.5, "Si2–Br5": 2.21}, "bader_charge_e": -0.13, "bader_charges_e": {"Br1": -0.63, "Si2": 2.42, "H3": -0.61, "H4": -0.65, "Br5": -0.66}, "work_function_eV": {"clean": 4.45, "with_it": 3.87}, "d_band_centre_of_the_bonded_atoms_when_clean_eV": -0.15, "largest_move_of_a_slab_atom_Å": 0.07, "wavenumbers_cm-1": "42i 18i 7i 32 70 80 103 295 349 388 434 665 762 1936 2144", "structure_Å": "Br1 0.00 0.00 2.52; Si2 -0.60 -2.25 2.78; H3 0.06 -2.61 4.06; H4 -0.03 -2.93 1.57; Br5 -2.80 -2.38 2.97; Mo(s) -0.97 0.95 0.04; Mo(s) 1.09 -0.99 0.03"}}, "notes": ["SiHBr2* has no energy, as it relaxed to SiH* + 2 Br*.", "SiH2Br2* is taken as it lands from the gas, with no full bond from its Si to the slab. A form with one may be much lower, and may be the one in which it lands on another face."], "doubts": ["Some of these results are doubtful; see the notes after them."], "notes_on_the_results": {"doubts": ["On PET-MAD the molecule broke as it landed in 98 of 112 tries, so it probably also has a faster way to split than this one."]}, "run_times": ["a search for a fragment's poses with the learned potential PET-MAD (71 atoms): 585 s on 16 vCPUs (AMD EPYC).", "a search for a step's saddles with the learned potential PET-MAD (71 atoms): 1,257 s on 16 vCPUs (AMD EPYC).", "rev-vdW-DF2 search for a saddle and its ends in our DFT code, with the learned potential PET-MAD choosing the steps, 3 runs (71 atoms): 603 to 1,389 s each on 16 vCPUs (AMD EPYC).", "rev-vdW-DF2 relaxation of a slab in our DFT code (66 atoms): 29 s on 16 vCPUs (AMD EPYC).", "rev-vdW-DF2 single point on a slab in our DFT code, with a search for lower electronic states, 3 runs (66 to 71 atoms): 27 to 558 s each on 16 vCPUs (AMD EPYC).", "r²SCAN+rVV10 single point on a slab in our DFT code, with a search for lower electronic states, 2 runs (66 to 71 atoms): 185 to 219 s each on 16 vCPUs (AMD EPYC).", "optB88-vdW single point on a slab in our DFT code, with a search for lower electronic states, 2 runs (66 to 71 atoms): 40 to 85 s each on 16 vCPUs (AMD EPYC, Intel Xeon).", "RPBE single point on a slab in our DFT code, with a search for lower electronic states, 2 runs (66 to 71 atoms): 35 to 67 s each on 16 vCPUs (AMD EPYC, Intel Xeon).", "searches for saddles and their ends with a learned potential, and not DFT (71 atoms): 23 s on one shared H100.", "rev-vdW-DF2 relaxation of a held top in our DFT code, with the learned potential PET-MAD choosing the steps, 2 runs (71 atoms): 124 to 245 s each on 16 vCPUs (Intel Xeon).", "rev-vdW-DF2 force constants of an adsorbate by finite differences in our DFT code (71 atoms): 350 s on 16 vCPUs (AMD EPYC)."]}